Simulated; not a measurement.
{"formula": "Ba3AuGa", "space_group": "C2/m", "property": "Bader charges", "method": {"name": "r²SCAN, with Bader's analysis of the density", "program": "our DFT code", "known_error": "In our tests on over 100 crystals, our DFT code's and VASP's mean charges of an element differed by 0.01 e in the median, and by about 0.3 e at most, in perchlorates, where our DFT code's match a calculation with all the electrons."}, "notes": ["Sites are numbered by element in the order of the structure's list, and are given only where an element's atoms differ by 0.05 e or more.", "A Bader charge is not an oxidation state: in a salt it's usually smaller, and in an alloy it also counts how the atoms share the space.", "Our own script averages the atoms' charges, and gives any maximum of the density on a bond between two like atoms of a non-metal or metalloid to those atoms.", "The values leave out spin–orbit coupling."], "caution": "Some of these results are doubtful; see the notes after them.", "values": {"mean_charges_e": null}, "structure": {"cell": {"a": 19.775, "b": 4.348, "c": 10.096, "beta": 100.38}, "sites": [["Ba", "4i", 0.0597, 0, 0.3604], ["Ba", "4i", 0.2153, 0, 0.6927], ["Ba", "4i", 0.4012, 0, 0.0483], ["Au", "4i", 0.427, 0, 0.3872], ["Ga", "4i", 0.2291, 0, 0.0439]], "relaxed_in": "r²SCAN", "starting_structure": "a calculated one from the Alexandria database"}, "ground_state": {"method": "r²SCAN", "program": "our DFT code", "energy_above_hull_meV_per_atom": 60, "magnetic_order": "ferromagnetic", "kind_of_order_is_decided_in_this_method": false}, "notes_on_the_results": {"notes": ["A run for this analysis departs from the ground state's: a moment differs by 0.20 μB. So one of the two isn't converged, or they are in different states. For that reason its figures, which follow, don't count as the crystal's values.", "Bader charges, in e, as each element's mean: Ba +0.90, Au −1.59 and Ga −1.10.", "Where an element's atoms differ, their charges by site are: Ba1 +0.92, Ba2 +1.02 and Ba3 +0.75.", "The atoms' regions have mean volumes, in Å³, of: Ba 42.6, Au 47.9 and Ga 37.8.", "The remaining notes are on the crystal's structure and ground state.", "The magnetic order is undecided, since a rougher run with opposed spins, which are slight within the atomic spheres, ended near or below parallel spins and wasn't followed up. DFT often gives a metal weak moments that the real one lacks, so this one's may not be real."]}, "run_times": {"this_property": ["Our DFT code, r²SCAN single point with Bader charges, 2 runs (10 atoms, 240 k-points, spin-polarised): 5.3 to 5.7 min each on 16 vCPUs (AMD EPYC)."]}}